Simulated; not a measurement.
{"formula": "CoMnRuO6", "space_group": "P4_2nm", "property": "band gap", "method": {"name": "HSE06, without phonons or spin–orbit coupling", "program": "dft", "known_error": "In our tests on 44 magnetic insulators of 3d metals, HSE06 missed the measured gap, mostly an edge of absorption, by 0.7 eV on average, and was usually too wide."}, "notes": ["If this gap lies between the filled and the empty d levels of Co, HSE06 may overstate it, since in pyrite it sets such levels over 1 eV farther apart than GW does (Zhang and Jiang, 2021, Front. Chem. 9, 747972).", "An atomic sphere holds only a third to three quarters of a 4d or 5d ion's spin.", "The remaining notes are on the crystal's structure and ground state.", "r²SCAN+U can choose the wrong magnetic order, or give one to a crystal that really has none."], "caution": "Some of these results are doubtful; see the notes after them.", "values": {"band_gap_eV": 0.82, "gap_type": "direct", "valence_top_at": "Γ", "conduction_bottom_at": "Γ", "least_direct_gap_eV": 0.82, "sizes_of_the_largest_moments_within_atomic_spheres_μB": {"Mn": 2.59, "Ru": 0.53}}, "structure": {"cell": {"a": 4.399, "c": 8.8}, "sites": [["Co", "2a", 0, 0, 0], ["Mn", "2a", 0, 0, 0.3343], ["Ru", "2a", 0, 0, 0.6661], ["O", "4c", 0.1942, 0.1942, 0.1665], ["O", "4c", 0.1961, 0.1961, 0.8364], ["O", "4c", 0.1977, 0.1977, 0.496]], "relaxed_in": "r²SCAN+U (U = 2.3 eV on Co and 1.7 eV on Mn)", "starting_structure": "a calculated one from the Alexandria database"}, "ground_state": {"method": "r²SCAN+U", "program": "dft", "energy_above_hull_meV_per_atom": 25, "band_gap_eV": 0.0, "magnetic_order": "ferrimagnetic"}, "notes_on_the_results": {"notes": ["Both edges belong to the minority spin.", "HSE06 can hold up moments and open a false gap in a compound of a 4d or 5d metal that is really a metal, as many ruthenates and molybdates are.", "The structure was relaxed as a metal's, since r²SCAN+U leaves it no gap.", "The remaining notes are on the crystal's structure and ground state.", "The crystal comes out as a metal with its U, which suits insulators: a U favours moments, and an order of charges or orbitals that would open a gap can be missed.", "The ground state leaves out spin–orbit coupling, which is strong on Ru, and can change or remove the moments, and with them the order and any gap."]}, "run_times": {"this_property": ["HSE06 single point with band energies, 3 runs (18 atoms, 108 k-points, spin-polarised): from 74 s to 1.7 min (both of those: bands at 11 k-points) on 16 vCPUs (AMD EPYC), summing to 4.4 min.", "PBEsol+U single point, 6 runs (18 atoms, 16 k-points, spin-polarised): 9 to 13 s each on 4 vCPUs (AMD EPYC), summing to 67 s.", "PBEsol+U search for the lowest filling of the orbitals (18 atoms, 16 k-points, spin-polarised, light settings): 2.4 min on 4 vCPUs (AMD EPYC).", "Together these used 84 vCPU-minutes."]}}